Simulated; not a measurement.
{"material": "amorphous Ge₀.₈Ti₀.₂O₂ on Si", "family": "amorphous insulators on silicon, germanium and other cubic channels", "design": {"channel": "Si", "host": "Ge", "guest": "Ti", "share": 0.2, "nitrogen": 0}, "what": "one periodic stack of amorphous Ge₀.₈Ti₀.₂O₂ and Si(001), with two interfaces", "formula": "Ti8Ge32O96Si88", "method": "A stack is periodic, with two abrupt interfaces on Si(001), and has no native oxide, interlayer, hydrogen or fixed charge. The insulator has just enough extra anions to take the electrons of the faces' cut bonds. The insulator was melted and quenched between the faces by the learned potential PET-MAD, with every mass set to 25 u, under restraints that keep the channel whole, its back bonds free of anions, the anions apart and the film unpolarised. Then r²SCAN relaxed it for up to about eight steps at one k-point, with the channel's inner planes held, and lined up the two sides by the potentials at their atoms. The insulator's edges are medians over 6 cells of the glass alone, which PET-MAD quenched and r²SCAN relaxed. They are from PBE0 with 1/ε∞ of exact exchange, in one snapshot of PET-MAD's zero-point and 300 K vibrations. The channel's edges are HSE06's at r²SCAN's lattice, with the valence edge raised as spin–orbit coupling raises r²SCAN's. The code is our DFT code, but for the channel's lattice and spin–orbit shift and the glass's ε∞, which are VASP's.", "check_against_measurements": {"summary": "This method failed its check, against internal photoemission from one group on 12 channels and photoemission from seven groups on silicon. Between channels, a change in the insulator's conduction edge over the channel's valence edge was 0.68 eV off (root mean square), where 0.5 was allowed and predicting no change gives 0.70. A change of insulator was 0.69 eV off for electrons, against 0.64, and 0.87 for holes, against 0.92. Without silica, both were about twice as far off as predicting no change. Against internal photoemission, the conduction edges of insulators other than silica lay 0.5 eV too low on silicon, on average, and 0.5 eV too high on germanium. Barriers for holes were 0.7 eV too high on average, and Al₂O₃'s and HfO₂'s on silicon 0.9 to 2.3 eV too high. Nine of the alloy channels weren't compared, SiGe among them. The channel's gap, which the barrier for electrons subtracts, is unchecked, as are the density, the permittivity and the bonds.", "properties": {}}, "caveats": ["The potential feels no long-range field, and it sets where the ions near the interface end up, and so the interface's dipole. Melting eight pairs again in r²SCAN moved their mean barriers by up to 0.7 eV, and the standard errors leave that out.", "A stack has a gap if r²SCAN gives it over 0.3 eV at its one k-point. The others are averaged in, and the mean is unsound if they are the majority.", "By our own rule, a cell is partly crystallised if its cations' strongest Bragg peak is over half a perfect crystal's. Glassy ones have 0.15 to 0.4 of it, and some lie between.", "The hybrid's gaps of these glasses can miss those of real films by about 2 eV either way. Silica's is 9.9 eV against a measured 8.9 (Afanas'ev and Stesmans, 2000)."], "this_stack": {"electron_barrier_ev": 1.097, "hole_barrier_ev": 4.508, "r2scan_gap_at_one_k_point_ev": 0.57}, "mean_of_all_stacks": {"electron_barrier_ev": 1.458, "hole_barrier_ev": 4.144, "percent_with_a_gap": 60.0}, "partly_crystallised": false, "strongest_bragg_peak_of_the_cations": 0.245, "mean_atom_of_the_channel_faces": {"bonds_to_insulator_anions": 2.062, "bonds_to_insulator_cations": 0.0, "bonds_along_the_face": 0.0, "share_with_under_four_bonds": 0.062}, "largest_force_left_ev_angstrom": 0.059, "quench_ps": 13.8, "structure_from_learned_potential": {"lattice_angstrom": [[10.88, 0.0, 0.0], [0.0, 10.88, 0.0], [0.0, 0.0, 34.277]], "sites_fractional": [["Si", 0.9947, 0.9867, 0.3975], ["Si", 0.2665, 0.2845, 0.3981], ["Si", 0.9723, 0.4724, 0.397], ["Si", 0.2737, 0.7555, 0.3946], ["Si", 0.4187, 0.9931, 0.4176], ["Si", 0.7702, 0.2622, 0.3962], ["Si", 0.4815, 0.483, 0.3973], ["Si", 0.7928, 0.7736, 0.4038], ["Si", 0.1238, 0.3801, 0.3567], ["Si", 0.3694, 0.1232, 0.3622], ["Si", 0.129, 0.8711, 0.3576], ["Si", 0.3806, 0.6201, 0.3549], ["Si", 0.6247, 0.3719, 0.3588], ["Si", 0.8828, 0.1245, 0.357], ["Si", 0.6482, 0.8542, 0.3576], ["Si", 0.8752, 0.6272, 0.3584], ["Si", 0.003, 0.2507, 0.3172], ["Si", 0.2497, 0.002, 0.3187], ["Si", 0.0017, 0.7488, 0.3179], ["Si", 0.249, 0.5017, 0.3166], ["Si", 0.4989, 0.2444, 0.3198], ["Si", 0.7512, 0.0002, 0.3189], ["Si", 0.5047, 0.7505, 0.318], ["Si", 0.7471, 0.5013, 0.3186], ["Si", 0.125, 0.125, 0.2777], ["Si", 0.375, 0.375, 0.2777], ["Si", 0.125, 0.625, 0.2777], ["Si", 0.375, 0.875, 0.2777], ["Si", 0.625, 0.125, 0.2777], ["Si", 0.875, 0.375, 0.2777], ["Si", 0.625, 0.625, 0.2777], ["Si", 0.875, 0.875, 0.2777], ["Si", 0.0, 0.0, 0.2381], ["Si", 0.25, 0.25, 0.2381], ["Si", 0.0, 0.5, 0.2381], ["Si", 0.25, 0.75, 0.2381], ["Si", 0.5, 0.0, 0.2381], ["Si", 0.75, 0.25, 0.2381], ["Si", 0.5, 0.5, 0.2381], ["Si", 0.75, 0.75, 0.2381], ["Si", 0.125, 0.375, 0.1984], ["Si", 0.375, 0.125, 0.1984], ["Si", 0.125, 0.875, 0.1984], ["Si", 0.375, 0.625, 0.1984], ["Si", 0.625, 0.375, 0.1984], ["Si", 0.875, 0.125, 0.1984], ["Si", 0.625, 0.875, 0.1984], ["Si", 0.875, 0.625, 0.1984], ["Si", 0.0, 0.25, 0.1587], ["Si", 0.25, 0.0, 0.1587], ["Si", 0.0, 0.75, 0.1587], ["Si", 0.25, 0.5, 0.1587], ["Si", 0.5, 0.25, 0.1587], ["Si", 0.75, 0.0, 0.1587], ["Si", 0.5, 0.75, 0.1587], ["Si", 0.75, 0.5, 0.1587], ["Si", 0.125, 0.125, 0.119], ["Si", 0.375, 0.375, 0.119], ["Si", 0.125, 0.625, 0.119], ["Si", 0.375, 0.875, 0.119], ["Si", 0.625, 0.125, 0.119], ["Si", 0.875, 0.375, 0.119], ["Si", 0.625, 0.625, 0.119], ["Si", 0.875, 0.875, 0.119], ["Si", 0.0026, 0.9982, 0.0774], ["Si", 0.2446, 0.2509, 0.0803], ["Si", 0.9985, 0.5012, 0.0788], ["Si", 0.2467, 0.7505, 0.0787], ["Si", 0.501, 0.9989, 0.0797], ["Si", 0.7483, 0.2522, 0.0781], ["Si", 0.5025, 0.4972, 0.0797], ["Si", 0.7481, 0.7513, 0.0798], ["Si", 0.1282, 0.3801, 0.0386], ["Si", 0.3633, 0.1171, 0.043], ["Si", 0.1263, 0.8714, 0.0355], ["Si", 0.3755, 0.6228, 0.042], ["Si", 0.6238, 0.3747, 0.0372], ["Si", 0.8628, 0.1147, 0.0385], ["Si", 0.6164, 0.8669, 0.0397], ["Si", 0.8707, 0.6245, 0.0402], ["Si", 0.9826, 0.2599, 0.0083], ["Si", 0.2882, 0.9654, 0.998], ["Si", 0.97, 0.7668, 0.9995], ["Si", 0.2773, 0.4864, 0.9991], ["Si", 0.4638, 0.2623, 0.0065], ["Si", 0.752, 0.9679, 0.9974], ["Si", 0.4933, 0.7365, 0.9972], ["Si", 0.7213, 0.5338, 0.9995], ["O", 0.392, 0.8606, 0.9973], ["O", 0.946, 0.3115, 0.9662], ["O", 0.881, 0.8752, 0.6087], ["O", 0.6925, 0.0037, 0.9562], ["O", 0.6468, 0.9302, 0.5766], ["O", 0.3449, 0.3813, 0.5529], ["O", 0.3183, 0.0502, 0.6579], ["Ge", 0.1031, 0.8381, 0.5129], ["O", 0.4406, 0.9197, 0.7194], ["O", 0.8027, 0.7829, 0.5318], ["O", 0.2201, 0.7625, 0.921], ["Ge", 0.1386, 0.6692, 0.7864], ["Ge", 0.6724, 0.0671, 0.4641], ["O", 0.2904, 0.149, 0.7303], ["O", 0.0805, 0.5291, 0.6008], ["O", 0.5619, 0.0026, 0.4294], ["Ge", 0.2161, 0.2823, 0.5526], ["O", 0.8504, 0.4528, 0.5804], ["O", 0.8392, 0.859, 0.7929], ["Ge", 0.6079, 0.7881, 0.8332], ["O", 0.7052, 0.675, 0.5998], ["Ge", 0.7878, 0.8528, 0.7439], ["Ge", 0.0305, 0.9424, 0.7169], ["O", 0.6554, 0.7568, 0.7387], ["O", 0.4439, 0.1656, 0.83], ["O", 0.2438, 0.5761, 0.8119], ["Ge", 0.5523, 0.058, 0.5824], ["O", 0.2395, 0.7511, 0.505], ["Ge", 0.2782, 0.5722, 0.7109], ["Ti", 0.4981, 0.3243, 0.5397], ["O", 0.2698, 0.5799, 0.6601], ["O", 0.717, 0.1982, 0.4352], ["O", 0.9917, 0.0421, 0.6788], ["O", 0.022, 0.5214, 0.4386], ["O", 0.728, 0.6794, 0.8301], ["O", 0.216, 0.5203, 0.5027], ["Ge", 0.694, 0.9738, 0.9033], ["Ti", 0.9597, 0.808, 0.9103], ["Ge", 0.1924, 0.6296, 0.6179], ["Ti", 0.4928, 0.7886, 0.748], ["Ge", 0.5591, 0.2062, 0.9256], ["O", 0.0113, 0.7541, 0.4785], ["O", 0.6735, 0.2894, 0.8387], ["O", 0.8002, 0.0754, 0.8786], ["O", 0.6075, 0.1555, 0.619], ["Ge", 0.5599, 0.5316, 0.4849], ["O", 0.9684, 0.5639, 0.5178], ["Ge", 0.2158, 0.9213, 0.912], ["Ge", 0.9437, 0.194, 0.6884], ["O", 0.4064, 0.6591, 0.7297], ["Ge", 0.3894, 0.5739, 0.833], ["O", 0.1172, 0.991, 0.5079], ["O", 0.4797, 0.1771, 0.9681], ["O", 0.8811, 0.8931, 0.4091], ["O", 0.672, 0.4122, 0.6412], ["O", 0.9084, 0.2122, 0.8196], ["Ge", 0.6886, 0.2544, 0.6495], ["Ti", 0.1883, 0.1021, 0.4699], ["Ge", 0.3307, 0.6495, 0.9271], ["O", 0.5279, 0.3748, 0.4904], ["O", 0.5837, 0.9079, 0.7966], ["O", 0.2599, 0.0088, 0.9529], ["O", 0.3812, 0.5863, 0.8834], ["O", 0.1416, 0.0781, 0.8262], ["O", 0.0622, 0.0406, 0.4347], ["Ti", 0.8382, 0.669, 0.4961], ["O", 0.0793, 0.2818, 0.6909], ["Ge", 0.8817, 0.7264, 0.8199], ["O", 0.1861, 0.902, 0.7141], ["O", 0.1179, 0.7632, 0.6351], ["O", 0.8077, 0.8555, 0.9112], ["Ti", 0.7044, 0.5037, 0.5973], ["O", 0.0133, 0.0327, 0.7587], ["Ge", 0.31, 0.6226, 0.5296], ["O", 0.213, 0.6767, 0.4297], ["O", 0.4901, 0.3203, 0.8966], ["Ti", 0.1193, 0.6147, 0.4696], ["Ge", 0.1981, 0.2841, 0.7264], ["Ge", 0.7579, 0.8151, 0.5804], ["O", 0.2394, 0.1914, 0.5123], ["O", 0.3029, 0.646, 0.5803], ["O", 0.778, 0.4964, 0.9563], ["O", 0.8671, 0.3377, 0.8893], ["O", 0.8518, 0.2126, 0.7318], ["O", 0.9262, 0.8187, 0.7189], ["Ge", 0.5157, 0.3024, 0.846], ["Ti", 0.0383, 0.1562, 0.7925], ["O", 0.7349, 0.9874, 0.7224], ["O", 0.7087, 0.563, 0.501], ["O", 0.2495, 0.5417, 0.9561], ["O", 0.5983, 0.1471, 0.7702], ["O", 0.5651, 0.0773, 0.897], ["O", 0.5406, 0.1605, 0.5427], ["Ge", 0.8185, 0.3543, 0.9367], ["O", 0.1215, 0.2844, 0.7713], ["O", 0.0545, 0.7823, 0.558], ["O", 0.967, 0.735, 0.8625], ["O", 0.5968, 0.8605, 0.8773], ["O", 0.5361, 0.5581, 0.4348], ["O", 0.4592, 0.4333, 0.8222], ["O", 0.3305, 0.0336, 0.4533], ["O", 0.2998, 0.9363, 0.8687], ["O", 0.4028, 0.9964, 0.5869], ["O", 0.0653, 0.3363, 0.5495], ["Ge", 0.4982, 0.0545, 0.7973], ["O", 0.8721, 0.88, 0.9939], ["O", 0.4612, 0.6989, 0.951], ["O", 0.3717, 0.3726, 0.9931], ["O", 0.2921, 0.4144, 0.7219], ["O", 0.3829, 0.8503, 0.4082], ["O", 0.5934, 0.4279, 0.5665], ["O", 0.4773, 0.7025, 0.8133], ["O", 0.2444, 0.2108, 0.5979], ["Ge", 0.2354, 0.9511, 0.8218], ["O", 0.463, 0.6216, 0.5147], ["Ge", 0.8062, 0.2213, 0.8576], ["Ge", 0.9959, 0.4763, 0.5603], ["Ge", 0.0404, 0.86, 0.6022], ["O", 0.6216, 0.6411, 0.9958], ["O", 0.1977, 0.2413, 0.4367], ["O", 0.1598, 0.8216, 0.8027], ["Ge", 0.7038, 0.1415, 0.7315], ["O", 0.8692, 0.3697, 0.4082], ["O", 0.3596, 0.9711, 0.7889], ["O", 0.1264, 0.9944, 0.6004], ["O", 0.1551, 0.6383, 0.7365], ["O", 0.8491, 0.2296, 0.649], ["O", 0.0583, 0.9447, 0.908], ["O", 0.9815, 0.6333, 0.7923], ["O", 0.3751, 0.3837, 0.4097], ["Ge", 0.3069, 0.0071, 0.7058], ["O", 0.9944, 0.7177, 0.9557], ["Ge", 0.2713, 0.058, 0.6097], ["O", 0.7751, 0.7157, 0.4463], ["O", 0.6235, 0.2167, 0.6948], ["O", 0.6981, 0.2567, 0.947]]}, "structure_after_r2scan": {"lattice_angstrom": [[10.88, 0.0, 0.0], [0.0, 10.88, 0.0], [0.0, 0.0, 34.277]], "sites_fractional": [["Si", 0.9955, 0.9926, 0.3954], ["Si", 0.268, 0.2897, 0.3987], ["Si", 0.9724, 0.474, 0.3956], ["Si", 0.2768, 0.7601, 0.3948], ["Si", 0.4186, 0.9981, 0.4177], ["Si", 0.7706, 0.2645, 0.3955], ["Si", 0.4822, 0.4884, 0.3964], ["Si", 0.7951, 0.7798, 0.4023], ["Si", 0.1242, 0.3804, 0.3562], ["Si", 0.3711, 0.1268, 0.362], ["Si", 0.13, 0.8727, 0.3582], ["Si", 0.3792, 0.6229, 0.3547], ["Si", 0.625, 0.3748, 0.3592], ["Si", 0.8809, 0.1271, 0.3562], ["Si", 0.6429, 0.8603, 0.3581], ["Si", 0.8753, 0.6297, 0.3573], ["Si", 0.0029, 0.2514, 0.3167], ["Si", 0.251, 0.003, 0.319], ["Si", 0.0038, 0.7511, 0.3177], ["Si", 0.2495, 0.5022, 0.3164], ["Si", 0.5, 0.2471, 0.3197], ["Si", 0.7506, 0.0013, 0.3186], ["Si", 0.5047, 0.7517, 0.318], ["Si", 0.7471, 0.5016, 0.3184], ["Si", 0.125, 0.125, 0.2777], ["Si", 0.375, 0.375, 0.2777], ["Si", 0.125, 0.625, 0.2777], ["Si", 0.375, 0.875, 0.2777], ["Si", 0.625, 0.125, 0.2777], ["Si", 0.875, 0.375, 0.2777], ["Si", 0.625, 0.625, 0.2777], ["Si", 0.875, 0.875, 0.2777], ["Si", 0.0, 0.0, 0.2381], ["Si", 0.25, 0.25, 0.2381], ["Si", 0.0, 0.5, 0.2381], ["Si", 0.25, 0.75, 0.2381], ["Si", 0.5, 0.0, 0.2381], ["Si", 0.75, 0.25, 0.2381], ["Si", 0.5, 0.5, 0.2381], ["Si", 0.75, 0.75, 0.2381], ["Si", 0.125, 0.375, 0.1984], ["Si", 0.375, 0.125, 0.1984], ["Si", 0.125, 0.875, 0.1984], ["Si", 0.375, 0.625, 0.1984], ["Si", 0.625, 0.375, 0.1984], ["Si", 0.875, 0.125, 0.1984], ["Si", 0.625, 0.875, 0.1984], ["Si", 0.875, 0.625, 0.1984], ["Si", 0.0, 0.25, 0.1587], ["Si", 0.25, 0.0, 0.1587], ["Si", 0.0, 0.75, 0.1587], ["Si", 0.25, 0.5, 0.1587], ["Si", 0.5, 0.25, 0.1587], ["Si", 0.75, 0.0, 0.1587], ["Si", 0.5, 0.75, 0.1587], ["Si", 0.75, 0.5, 0.1587], ["Si", 0.125, 0.125, 0.119], ["Si", 0.375, 0.375, 0.119], ["Si", 0.125, 0.625, 0.119], ["Si", 0.375, 0.875, 0.119], ["Si", 0.625, 0.125, 0.119], ["Si", 0.875, 0.375, 0.119], ["Si", 0.625, 0.625, 0.119], ["Si", 0.875, 0.875, 0.119], ["Si", 0.0018, 0.999, 0.0775], ["Si", 0.2448, 0.2511, 0.0802], ["Si", 0.9975, 0.5024, 0.0788], ["Si", 0.2464, 0.7511, 0.0786], ["Si", 0.5006, 1.0, 0.0795], ["Si", 0.7474, 0.2537, 0.0782], ["Si", 0.5018, 0.498, 0.0795], ["Si", 0.7479, 0.7522, 0.0795], ["Si", 0.1301, 0.3833, 0.0386], ["Si", 0.3641, 0.1191, 0.0425], ["Si", 0.1251, 0.8723, 0.0354], ["Si", 0.3765, 0.6255, 0.0418], ["Si", 0.6238, 0.3761, 0.0367], ["Si", 0.8616, 0.1162, 0.0381], ["Si", 0.6164, 0.8693, 0.039], ["Si", 0.8714, 0.6259, 0.0396], ["Si", 0.982, 0.264, 0.0093], ["Si", 0.2871, 0.9669, 0.9988], ["Si", 0.9688, 0.7695, 0.9992], ["Si", 0.2787, 0.4891, 0.9997], ["Si", 0.4632, 0.2663, 0.0064], ["Si", 0.7527, 0.971, 0.9976], ["Si", 0.4947, 0.7395, 0.9976], ["Si", 0.7212, 0.5362, 0.9996], ["O", 0.3905, 0.863, 0.9946], ["O", 0.9474, 0.3146, 0.9668], ["O", 0.8828, 0.8846, 0.6056], ["O", 0.6912, 0.006, 0.9561], ["O", 0.6474, 0.9397, 0.576], ["O", 0.3538, 0.378, 0.5542], ["O", 0.3257, 0.0242, 0.6539], ["Ge", 0.1115, 0.8546, 0.5118], ["O", 0.4362, 0.9258, 0.7206], ["O", 0.8046, 0.793, 0.5296], ["O", 0.2211, 0.7672, 0.9204], ["Ge", 0.1387, 0.6779, 0.7862], ["Ge", 0.6796, 0.0694, 0.4644], ["O", 0.288, 0.1593, 0.7224], ["O", 0.0976, 0.5396, 0.5974], ["O", 0.558, 0.0102, 0.4331], ["Ge", 0.2216, 0.2844, 0.5531], ["O", 0.8625, 0.4678, 0.5806], ["O", 0.8409, 0.8701, 0.7926], ["Ge", 0.6065, 0.7974, 0.8336], ["O", 0.7077, 0.6844, 0.5976], ["Ge", 0.7855, 0.8621, 0.7441], ["Ge", 0.0273, 0.9515, 0.7165], ["O", 0.6535, 0.7656, 0.7396], ["O", 0.4452, 0.1792, 0.8292], ["O", 0.2459, 0.5836, 0.8104], ["Ge", 0.5542, 0.0696, 0.5777], ["O", 0.2675, 0.8078, 0.5103], ["Ge", 0.2778, 0.5824, 0.7103], ["Ti", 0.5063, 0.3329, 0.5383], ["O", 0.2752, 0.5971, 0.6596], ["O", 0.7177, 0.2007, 0.4347], ["O", 0.9928, 0.0496, 0.6776], ["O", 0.0248, 0.5232, 0.4371], ["O", 0.7272, 0.6902, 0.8285], ["O", 0.2167, 0.5614, 0.5082], ["Ge", 0.695, 0.982, 0.9036], ["Ti", 0.9595, 0.8115, 0.9102], ["Ge", 0.2008, 0.6454, 0.6167], ["Ti", 0.4911, 0.7956, 0.7489], ["Ge", 0.5609, 0.2134, 0.9261], ["O", 0.0268, 0.7606, 0.4778], ["O", 0.6762, 0.2958, 0.8364], ["O", 0.8006, 0.0802, 0.8764], ["O", 0.5992, 0.1774, 0.6131], ["Ge", 0.5572, 0.5479, 0.4837], ["O", 0.9668, 0.5679, 0.5153], ["Ge", 0.2153, 0.9262, 0.9134], ["Ge", 0.9377, 0.1996, 0.6866], ["O", 0.4068, 0.6653, 0.7301], ["Ge", 0.3888, 0.5825, 0.8336], ["O", 0.0928, 0.0065, 0.5049], ["O", 0.4789, 0.1816, 0.9675], ["O", 0.8831, 0.8988, 0.4086], ["O", 0.6777, 0.4203, 0.6397], ["O", 0.9089, 0.2237, 0.8189], ["Ge", 0.6856, 0.2615, 0.6466], ["Ti", 0.184, 0.111, 0.469], ["Ge", 0.3311, 0.6545, 0.9286], ["O", 0.5226, 0.3921, 0.4896], ["O", 0.5824, 0.9177, 0.7968], ["O", 0.2551, 0.0151, 0.9539], ["O", 0.3777, 0.5933, 0.8835], ["O", 0.1389, 0.0833, 0.8258], ["O", 0.0644, 0.0551, 0.4312], ["Ti", 0.8384, 0.674, 0.4949], ["O", 0.0697, 0.2925, 0.6897], ["Ge", 0.8821, 0.7361, 0.8197], ["O", 0.1823, 0.91, 0.7143], ["O", 0.1149, 0.7721, 0.6337], ["O", 0.8085, 0.8627, 0.909], ["Ti", 0.7129, 0.5128, 0.5961], ["O", 0.0087, 0.047, 0.7571], ["Ge", 0.3186, 0.667, 0.53], ["O", 0.2237, 0.6847, 0.4325], ["O", 0.497, 0.3305, 0.8966], ["Ti", 0.1182, 0.6188, 0.468], ["Ge", 0.1928, 0.292, 0.7236], ["Ge", 0.7589, 0.8242, 0.578], ["O", 0.244, 0.1888, 0.5139], ["O", 0.3159, 0.6726, 0.5815], ["O", 0.7777, 0.5008, 0.9559], ["O", 0.8661, 0.3437, 0.8894], ["O", 0.8422, 0.2216, 0.7288], ["O", 0.9229, 0.8282, 0.7183], ["Ge", 0.5203, 0.3136, 0.8463], ["Ti", 0.0385, 0.1647, 0.7928], ["O", 0.7327, 0.994, 0.721], ["O", 0.7079, 0.5724, 0.4998], ["O", 0.2477, 0.5474, 0.9568], ["O", 0.59, 0.1539, 0.7672], ["O", 0.5688, 0.0879, 0.8959], ["O", 0.5525, 0.1682, 0.5371], ["Ge", 0.8207, 0.3586, 0.9376], ["O", 0.1248, 0.2881, 0.7696], ["O", 0.0588, 0.7876, 0.5554], ["O", 0.9692, 0.7392, 0.8617], ["O", 0.595, 0.8693, 0.8774], ["O", 0.5361, 0.5691, 0.4333], ["O", 0.4629, 0.4444, 0.8222], ["O", 0.3204, 0.0347, 0.4514], ["O", 0.2989, 0.9444, 0.8696], ["O", 0.4027, 0.0147, 0.581], ["O", 0.0749, 0.3478, 0.5467], ["Ge", 0.4979, 0.0641, 0.798], ["O", 0.8715, 0.882, 0.9913], ["O", 0.4647, 0.7013, 0.9505], ["O", 0.374, 0.3773, 0.9912], ["O", 0.286, 0.4225, 0.7185], ["O", 0.388, 0.8547, 0.407], ["O", 0.6061, 0.4374, 0.564], ["O", 0.4762, 0.7121, 0.8133], ["O", 0.2383, 0.2169, 0.6], ["Ge", 0.2357, 0.9579, 0.8229], ["O", 0.4689, 0.6454, 0.5134], ["Ge", 0.8071, 0.2287, 0.8576], ["Ge", 0.0067, 0.4878, 0.5584], ["Ge", 0.0417, 0.8667, 0.5993], ["O", 0.6238, 0.6446, 0.9946], ["O", 0.2005, 0.2546, 0.4386], ["O", 0.1617, 0.8307, 0.8017], ["Ge", 0.6962, 0.1477, 0.7289], ["O", 0.8701, 0.3718, 0.4076], ["O", 0.3577, 0.9838, 0.7897], ["O", 0.1297, 0.9994, 0.596], ["O", 0.1554, 0.6476, 0.7361], ["O", 0.8443, 0.2277, 0.6462], ["O", 0.0581, 0.9476, 0.9067], ["O", 0.9808, 0.6449, 0.7908], ["O", 0.3761, 0.3899, 0.4096], ["Ge", 0.3049, 0.0101, 0.7035], ["O", 0.9949, 0.7212, 0.955], ["Ge", 0.2729, 0.0626, 0.6076], ["O", 0.7842, 0.7207, 0.4452], ["O", 0.6166, 0.2157, 0.6907], ["O", 0.7021, 0.2576, 0.9466]]}, "definitions": "The barrier for holes is the channel's valence edge less the insulator's, and that for electrons is the insulator's conduction edge less the channel's. By our own rule, the glass's valence edge passes over one filled level for every 20 anions, which in oxides usually puts it 0.2 to 0.7 eV under the highest, and with nitrogen can put it further. Its conduction edge passes over up to as many empty levels that are spread over fewer than ten atoms.", "run_times": ["r²SCAN and HSE06 on the channel's crystal in our DFT code (8 atoms): 26 s on 16 vCPUs (Intel Xeon).", "melt, quench and vibrations of the glass with PET-MAD, 6 runs (105 atoms): 831 to 1,770 s each on 4 vCPUs (Intel Xeon).", "r²SCAN relaxation of the glass in our DFT code, 6 runs (105 atoms): 227 to 705 s each on 16 vCPUs (Intel Xeon).", "levels of the glass in our DFT code, once with HSE06 and twice with dielectric-dependent PBE0, 6 runs (105 atoms): 500 to 830 s each on 16 vCPUs (AMD EPYC, Intel Xeon).", "melt and quench of the insulator on the channel with PET-MAD, 10 runs (224 atoms): 664 to 1,616 s each on 16 vCPUs (AMD EPYC, Intel Xeon).", "r²SCAN relaxation of the stack in our DFT code, 10 runs (224 atoms): 212 to 462 s each on 16 vCPUs (Intel Xeon)."]}